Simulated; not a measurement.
{"formula": "NaRhF6", "space_group": "C2/m", "property": "effective masses", "method": {"name": "r²SCAN without spin–orbit coupling or phonons, as the bare bands' conductivity masses, averaged over each edge's carriers at 300 K", "program": "The DFT code and BoltzTraP2 26.3.1"}, "notes": ["A carrier's mass is the harmonic mean over directions.", "The distance to the next band is the least at one k-point, among the states within 0.1 eV of the edge.", "A density-of-states mass is that of one band with both spins which would hold as many carriers.", "The moments are held in their order, which a real crystal may have lost at 300 K. Another order, even of nearly the same energy, can halve or double a heavy mass.", "Coordinates of k are in the reciprocal axes of the conventional cell.", "The remaining notes are on the crystal's structure and ground state.", "r²SCAN can choose the wrong magnetic order, or give one to a crystal that really has none."], "caution": "Some of these results are doubtful; see the notes after them.", "values": {"electron_mass_mₑ": 10, "electron_masses_by_direction_mₑ": {"at 4° from a": 5.9, "along b": 10, "at 4° from the normal to the ab plane": 30}, "electron_density_of_states_mass_mₑ": 6.2, "effective_density_of_conduction_states_at_300_K_per_cm3": 3.9e+20, "conduction_bottom_at": "Γ", "distance_to_the_next_conduction_band_of_its_spin_eV": 0.0, "distance_to_the_conduction_bottom_of_the_other_spin_eV": 2.46, "hole_mass_mₑ": 12, "hole_masses_by_direction_mₑ": {"at 22° from [101]": 7.7, "at 13° from [10−1]": 15, "along b": 21}, "hole_density_of_states_mass_mₑ": 6.6, "effective_density_of_valence_states_at_300_K_per_cm3": 4.3e+20, "valence_top_at": "zone-boundary point k = (0, 0, 0.5)", "distance_to_the_next_valence_band_of_its_spin_eV": 1.81, "distance_to_the_valence_top_of_the_other_spin_eV": 0.55}, "structure": {"cell": {"a": 9.351, "b": 5.889, "c": 5.469, "beta": 123.97}, "sites": [["Na", "2a", 0, 0, 0], ["Rh", "2d", 0, 0.5, 0.5], ["F", "4i", 0.2747, 0, 0.4122], ["F", "8j", 0.0627, 0.2744, 0.7801]], "relaxed_in": "r²SCAN", "starting_structure": "a calculated one from the Open Quantum Materials Database"}, "ground_state": {"method": "r²SCAN", "program": "dft", "energy_above_hull_meV_per_atom": 6, "magnetic_order": "ferromagnetic", "kind_of_order_is_decided_in_this_method": false}, "notes_on_the_results": {"notes": ["The gap of these bands, 0.23 eV, is well under HSE06's, 1.89, so their edges may be other states than the real ones, or have other shapes.", "The remaining notes are on the crystal's structure and ground state.", "The crystal's relaxation began in space group Fm-3m with 8 atoms in the primitive cell, and didn't keep that symmetry.", "The crystal lies 6 meV per atom above another structure of this formula, one built by analogy with a form of LiRhF₆, in space group R-3.", "The magnetic order is undecided, since the lowest states are too close to rank with confidence.", "The gap depends on the order: in r²SCAN and on the same k-points, another state, with opposed spins and no net moment, has a gap that is 0.15 eV wider.", "Without a U, the gap in r²SCAN of a compound with moments on an open d shell can be several times too narrow.", "The ground state leaves out spin–orbit coupling, which is strong on Rh, and can change or remove the moments, and with them the order and any gap."], "on_the_method": {"known_error": "We have no test on magnets or on bands as narrow as its electrons' and holes', whose masses depend strongly on the functional, and whose real carriers often hop as small polarons."}}, "run_times": {"this_property": ["r²SCAN single point with band energies, 4 runs (8 atoms, 320 k-points, spin-polarised): from 15 s (bands at 298 k-points) to 27 s (bands at 320 k-points) on 16 vCPUs (Intel Xeon), summing to 79 s.", "BoltzTraP2, band interpolation and Boltzmann transport (8 atoms, 3 bands, 371 irreducible k-points): 5 s on 4 vCPUs (AMD EPYC).", "Together these used 21 vCPU-minutes."]}}